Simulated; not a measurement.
{"compound": "Pb(C14H23)2", "formula": "C28H46Pb", "g_per_mol": 589.9, "ligands_with_charges_guessed_from_their_bond_lengths": {"C14H23": "CC(C)c1cc(C(C)C)c(C(C)C)[cH-]1, bound by 5 C"}, "crystal": "The start is a measured structure (at 102 K, David J. Burkey et al., 2000, doi:10.1021/ic9905401; COD 4300036). As it's used here, it's in P-1 and is made of molecules, with 1 C28H46Pb in a primitive cell.", "method": "Plane-wave PAW DFT in VASP 6.6.1, at 520 eV, without spin–orbit coupling. rev-vdW-DF2 relaxed the crystal, with its cell and in its starting symmetry unless a mode at Γ proved clearly unstable, and the free molecule. r²SCAN-D4, r²SCAN+rVV10 and, in all but the dearest crystals, PBE0-D4 are single points on those structures. The compound is taken to stay this crystal and to evaporate whole: melting, other crystal forms, the loss of a ligand and decomposition weren't calculated, so a value doesn't show that it can be sublimed. Each molecule is in a cube that keeps it over 9 Å from its images, with a dipole correction. The crystal's k-mesh is 2×2×2 for its energies, in a primitive cell of 8.4×9.3×9.6 Å. PBE0's exact exchange is cut off at 7 Å in both phases. No larger or smaller molecule was tried in the vapour. Every method shares rev-vdW-DF2's harmonic vibrations. The crystal has no thermal expansion or disorder, which overstates the entropy of sublimation and the pressure. The gas is ideal, with one conformer and any mirror image. Above its melting point the real pressure is the liquid's, which is lower. The vibrations come from finite differences, of 0.007 Å in the gas and 0.007 Å in the crystal, in a cell of 225 atoms at one k-point, with Phonopy and no dipole–dipole correction. Imaginary modes count as real, and none as under 8 cm⁻¹. By our own approximation, each group that can turn has a weak further spring, so that its entropy tends to a free rotor's and doesn't grow without limit.", "known_errors": ["In a check against measurements, rev-vdW-DF2 met our marks for enthalpies and temperatures, but missed our mark for changes between like compounds. They're mostly halides, carbonyls, cyclopentadienyls and β-diketonates, with no amide or alkoxide. Some vibrations, single points and gases' shapes were redone after its first scores.", "On 69 measured crystals the enthalpy's mean error was 13% in rev-vdW-DF2, 13% in r²SCAN-D4, 19% in r²SCAN+rVV10 and 11% in PBE0-D4, with biases of +8%, +3%, +17% and +3%. Part of that is the measurements', as two of one compound differ by 13% on average, in the 39 that have several. In rev-vdW-DF2 the change between 92 like pairs was off by 14 kJ/mol (81% of its mean size), with the right sign in 40 of the 53 changes of 10 kJ/mol or more.", "On 29, the kelvins at which a measured pressure is reached were off by 8%, 12%, 8% and 12%, in that order of methods, and the pressures by a mean 1.0, 1.6, 1.0 and 1.7 powers of ten. For the 16 metal-organics, hypothetical packings included, log10 of the calculated pressure over the measured one averaged +1.2, +1.9, +0.1 and +2.4, and 9 M(acac)3's entropies of sublimation were 12 to 20% too high, which r²SCAN+rVV10's high enthalpies offset.", "Hypothetical packings were off by 24% in 25 enthalpies and 15% in 6 temperatures, in rev-vdW-DF2. The worst temperature, ZrBr4's, was off by -44%.", "A second DFT program, our DFT code, repeated 44 early crystals' static energies on the same structures. It differed by a mean 1.5% in r²SCAN+rVV10, but was always lower in rev-vdW-DF2: by 4 to 7% for compounds with carbon, and by up to 18% for halides.", "In small crystals, 680 eV (six tested) or finer grids (five) moved the static energies by 0.6% at most. Another 3 Å on the least vacuum and the mesh's least repeat (eleven) moved them by up to 0.3%, or 2% in SbI3. A larger cell for the vibrations moved six crystals' entropies by up to 1.6%, and their lowest optical modes by up to 7%, but in 39 whose first cell had forces of over 0.04 eV/Å it moved the entropy by up to 6%, and in 17 of those a low mode by 10 to 58%. ", "For a random 30 early molecules of over 35 atoms, a longer search of the gas's shapes, from another seed, gained at most 0.6 kJ/mol (0.3% of the static energy). "], "spin": {"net_unpaired_electrons": "0", "about": "No other spin of the crystal's own molecule was calculated."}, "sublimation": [{"change": "Pb(C14H23)2, crystal → Pb(C14H23)2, gas", "static_energy_kJ_per_mol": {"rev-vdW-DF2": 157.0, "r²SCAN-D4": 134.4, "r²SCAN+rVV10": 158.2, "PBE0-D4": 127.6, "range": "30.6 kJ/mol, 21% of their mean size"}, "enthalpy_at_298_K_kJ_per_mol": {"rev-vdW-DF2": 153.6, "r²SCAN-D4": 131.0, "r²SCAN+rVV10": 154.8, "PBE0-D4": 124.2, "range": "30.6 kJ/mol, 22% of their mean size"}, "entropy_at_298_K_and_1_bar_J_per_mol_K": 297, "zero_point_change_kJ_per_mol": -4.2}], "vapour_pressure_over_the_crystal": {"°C": [25, 125, 175, 225], "log10_Pa": {"r²SCAN-D4": [-2.4, 3.3, 5.2, 6.7], "r²SCAN+rVV10": [-6.6, 0.2, 2.4, 4.2], "PBE0-D4": [-1.3, 4.2, 6.0, 7.4]}, "K_at_which_it_is_133_Pa_(1_Torr)": {"rev-vdW-DF2": 437, "r²SCAN-D4": 372, "r²SCAN+rVV10": 441, "PBE0-D4": 353, "range": "88 K, 22% of their mean size"}}, "parts_of_the_first_static_energy_kJ_per_mol": {"parting_the_rigid_molecules_in_rev-vdW-DF2": 163.4, "their_relaxing_in_the_gas_in_rev-vdW-DF2": -6.5, "the_D4_term_of_r²SCAN-D4": 97.7, "the_D4_term_of_PBE0-D4": 153.0}, "in_rev-vdW-DF2": {"mean_bonds_Å": {"measured": {"Pb–C": 2.748}, "relaxed_crystal": {"Pb–C": 2.782}, "gas": {"Pb–C": 2.782}}, "crystal": {"density_g_per_cm3": 1.504, "short_contacts_between_molecules_Å": {"H···H": 2.2, "C···H": 2.79, "C···C": 3.63}, "lowest_optical_modes_at_Γ_cm-1": "33 36 50 51 59 64 70 74 76 82 83 90", "space_group": "P-1", "hall_symbol": "-P 1", "cell_Å_and_degrees": [8.41, 9.291, 9.576, 76.112, 85.685, 63.816], "fractional_sites": "Pb 0.0000 0.0000 0.0000; C 0.7113 0.4074 0.7043; C 0.5009 0.2831 0.7948; C 0.1919 0.2283 0.1752; C 0.9422 0.3957 0.3164; C 0.6545 0.1411 0.4516; C 0.7474 0.8949 0.3440; C 0.5941 0.3804 0.8288; C 0.0234 0.2398 0.2558; C 0.7864 0.0389 0.3529; C 0.8345 0.3279 0.0190; C 0.6656 0.1880 0.0884; C 0.6960 0.3001 0.9717; C 0.8883 0.2356 0.1636; C 0.7831 0.1474 0.2068; H 0.8141 0.2881 0.6871; H 0.7790 0.4787 0.7245; H 0.6310 0.4752 0.6034; H 0.4042 0.2734 0.8763; H 0.5986 0.1571 0.7901; H 0.4292 0.3425 0.6897; H 0.2578 0.1130 0.1374; H 0.2878 0.2326 0.2446; H 0.1614 0.3315 0.0799; H 0.9031 0.5074 0.2282; H 0.8226 0.4046 0.3765; H 0.0371 0.3962 0.3896; H 0.5185 0.1983 0.4049; H 0.6850 0.2408 0.4652; H 0.6563 0.0635 0.5591; H 0.7508 0.8180 0.4521; H 0.8445 0.8152 0.2787; H 0.6144 0.9400 0.2953; H 0.4901 0.5038 0.8371; H 0.0621 0.1321 0.3484; H 0.9210 0.9863 0.4027; H 0.8893 0.4086 0.9555; H 0.5672 0.1416 0.0878"}, "gas": {"Pb(C14H23)2": {"search": "The learned potential OrbMol-v2 relaxed 40 shaken starts, with any groups turned, and no other isomer tried. DFT relaxed the shape that it has in the crystal's start, and the potential's lowest. The second ended lower, by 1.3 kJ/mol.", "ligand_atoms_at_bonding_distance": "Pb has 10 C", "dipole_D": 0.1, "symmetry_within_0.3_Å": {"symmetry_number": 2, "is_chiral": true}, "lowest_modes_cm-1": "11 13 18 21 27 39 41 55 61 63 69 71", "structure_Å": "Pb -0.267 0.027 -0.244; C -0.810 2.894 -2.790; C -3.079 3.018 -1.711; C -2.282 -2.470 -3.195; C -3.150 -2.489 -0.834; C 2.973 1.582 1.326; C 2.090 3.391 2.847; C -1.740 2.364 4.088; C -2.201 0.083 3.114; C 2.894 -0.154 -2.480; C 3.644 -2.559 -2.346; C 2.617 -3.872 1.460; C 1.384 -2.027 2.661; C -1.590 3.327 -1.539; C -2.024 -2.957 -1.767; C 1.780 2.040 2.176; C -1.191 1.237 3.193; C 2.928 -1.415 -1.604; C 2.076 -2.434 1.353; C 0.363 2.704 0.084; C -1.733 2.158 0.811; C 0.421 -2.024 -2.011; C -0.186 -2.722 0.078; C -1.015 2.735 -0.272; C -0.656 -2.564 -1.257; C 0.499 2.126 1.384; C -0.814 1.778 1.836; C 1.554 -1.854 -1.158; C 1.176 -2.298 0.150; H -0.922 1.808 -2.957; H 0.265 3.110 -2.699; H -1.186 3.414 -3.686; H -3.674 3.392 -0.864; H -3.247 1.930 -1.789; H -3.467 3.486 -2.629; H -2.253 -1.368 -3.244; H -1.534 -2.860 -3.901; H -3.275 -2.797 -3.541; H -2.996 -2.831 0.201; H -3.204 -1.386 -0.819; H -4.126 -2.871 -1.175; H 2.784 0.598 0.867; H 3.884 1.503 1.941; H 3.182 2.298 0.514; H 2.998 3.324 3.469; H 2.253 4.168 2.083; H 1.256 3.719 3.485; H -1.962 1.992 5.102; H -2.670 2.774 3.661; H -1.020 3.192 4.174; H -2.453 -0.288 4.120; H -1.800 -0.761 2.530; H -3.138 0.410 2.634; H 2.441 0.695 -1.942; H 3.911 0.139 -2.786; H 2.305 -0.325 -3.396; H 3.099 -2.817 -3.268; H 3.697 -3.465 -1.724; H 4.671 -2.269 -2.623; H 1.787 -4.581 1.614; H 3.144 -4.168 0.541; H 3.315 -3.969 2.307; H 1.022 -0.987 2.615; H 0.517 -2.676 2.870; H 2.076 -2.112 3.513; H -1.487 4.429 -1.461; H -2.059 -4.066 -1.785; H 1.639 1.295 2.981; H -0.275 0.848 3.675; H 3.524 -1.180 -0.703; H 2.944 -1.764 1.213; H 1.182 3.096 -0.519; H -2.814 2.033 0.860; H 0.395 -1.786 -3.073; H -0.759 -3.139 0.906"}}}, "doubts": ["Some of these results are doubtful; see the notes after them."], "notes_on_the_results": {"doubts": ["Free Pb(C14H23)2 has 2 modes under 15 cm⁻¹ in size. Unless it's only a group's turning, such a mode swings too far in the harmonic model, and each may overstate the pressure two to four times."]}, "run_times": ["r²SCAN single point on a molecule, to choose its spin, in VASP (75 atoms): 77 s on 32 vCPUs (AMD EPYC).", "rev-vdW-DF2 relaxation of a crystal and its cell in VASP (75 atoms): 423 s on 16 vCPUs (Intel Xeon).", "rev-vdW-DF2 force constants of a crystal by finite differences in VASP, 5 runs (225 atoms): 2,324 to 3,446 s each on 32 vCPUs (AMD EPYC, Intel Xeon).", "phonons and free energies from the force constants, in Phonopy (75 atoms): 3 s on 4 vCPUs (AMD EPYC).", "single points on a crystal, up to r²SCAN+rVV10, in VASP (75 atoms): 262 s on 16 vCPUs (AMD EPYC).", "single points on a crystal, up to PBE0, in VASP (75 atoms): 1,426 s on 16 vCPUs (AMD EPYC).", "rev-vdW-DF2 single point on a molecule in its crystal's shape, in VASP (75 atoms): 127 s on 32 vCPUs (AMD EPYC).", "a search of a molecule's shapes, with the learned potential OrbMol-v2 (75 atoms): 236 s on 8 vCPUs (Intel Xeon).", "rev-vdW-DF2 relaxation of a molecule in VASP, 2 runs (75 atoms): 1,144 to 1,152 s each on 32 vCPUs (AMD EPYC, Intel Xeon).", "rev-vdW-DF2 force constants of a molecule by finite differences in VASP, 9 runs (75 atoms): 1,077 to 1,550 s each on 32 vCPUs (AMD EPYC, Intel Xeon).", "single points on a molecule, up to r²SCAN+rVV10, in VASP (75 atoms): 313 s on 32 vCPUs (Intel Xeon).", "single points on a molecule, up to PBE0, in VASP (75 atoms): 453 s on 32 vCPUs (Intel Xeon)."]}